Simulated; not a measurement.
{"formula": "Ca2LaPaS6", "space_group": "R3", "property": "effective masses", "method": {"name": "r²SCAN+rVV10 without spin–orbit coupling or phonons, as the bare bands' conductivity masses, averaged over each edge's carriers at 300 K", "program": "The DFT code and BoltzTraP2 26.3.1"}, "notes": ["A carrier's mass is the harmonic mean over directions.", "The distance to the next band is the least at one k-point, among the states within 0.1 eV of the edge.", "A density-of-states mass gives the effective density of states at 300 K, and can lie under the conductivity mass where a band isn't parabolic.", "Values are capped at 50 mₑ. A heavier mass is only rough, and the interpolation's noise can make it far too light.", "In reality an actinide's 5f bands are much changed by spin–orbit coupling and by correlation, which are left out, so the figures for any edge that is made of them are only a rough guide.", "Coordinates of k are in the reciprocal axes of the conventional cell.", "The remaining notes are on the crystal's structure and ground state.", "Few compounds of Pa have been made, so a missing competing phase is likelier than usual.", "The gap in r²SCAN+rVV10 is typically 20 to 30% too narrow, by our tests.", "With spin–orbit coupling a gap in r²SCAN+rVV10 is usually too narrow, so it needn't be nearer the real one than the gap without."], "caution": "Some of these results are doubtful; see the notes after them.", "structure": {"cell": {"a": 7.05, "c": 18.613}, "sites": [["Ca", "3a", 0, 0, 0], ["Ca", "3a", 0, 0, 0.4913], ["La", "3a", 0, 0, 0.2051], ["Pa", "3a", 0, 0, 0.6948], ["S", "9b", 0.0064, 0.7154, 0.6025], ["S", "9b", 0.0384, 0.3413, 0.7666]], "relaxed_in": "r²SCAN+rVV10", "starting_structure": "a calculated one from the Alexandria database"}, "values": {"electron_mass_mₑ": "over 50", "electron_masses_by_direction_mₑ": {"in the ab plane": "over 50", "along c": "over 50"}, "electron_density_of_states_mass_mₑ": 34, "effective_density_of_conduction_states_at_300_K_per_cm3": 4.9e+21, "conduction_bottom_at": "zone-boundary point k = (0.5, 0, 0.5)", "distance_to_the_next_conduction_band_eV": 0.16, "hole_mass_mₑ": 3.9, "hole_masses_by_direction_mₑ": {"in the ab plane": 3.9, "along c": 3.9}, "hole_density_of_states_mass_mₑ": 11, "effective_density_of_valence_states_at_300_K_per_cm3": 9e+20, "valence_top_at": "near k = (0.64, −0.41, 0.23)", "distance_to_the_next_valence_band_eV": 0.01}, "ground_state": {"method": "r²SCAN+rVV10", "program": "dft", "energy_above_hull_meV_per_atom": 93, "magnetic_order": "none"}, "notes_on_the_results": {"notes": ["The conduction band comes within 0.02 eV of its bottom at a point near k = (0.64, −0.41, 0.23) too.", "Electrons, whose edge lies at the zone-boundary point k = (0.5, 0, 0.5): 120 mₑ in the ab plane and 460 along c, with a harmonic mean of 160. Their band comes within 0.02 eV of that edge at a point near k = (0.64, −0.41, 0.23), where the gap counts as direct. Their density-of-states mass, with all bands and valleys, is 33.6 mₑ. At the edge's own wavevector, the next band lies 0.22 eV higher. Among the states within 0.1 eV of the edge, that vertical distance falls to about 0.16 eV.", "HSE06 puts the conduction bottom near k = (0.4, 0.2, 0.5), so the electrons' masses may differ from these."], "on_the_method": {"known_error": "We have no test on bands as narrow as its electrons' and holes', whose masses depend strongly on the functional, and whose real carriers often hop as small polarons."}}, "run_times": {"this_property": ["r²SCAN+rVV10 single point with band energies, 2 runs (10 atoms, 50 k-points): 14 s (bands at 2 k-points) and 28 s (bands at 40 k-points) on 4 vCPUs (Intel Xeon).", "r²SCAN+rVV10 single point with band energies, 4 runs (10 atoms, 50 k-points): from 10 s (bands at 270 k-points) to 38 s (bands at 320 k-points) on 16 vCPUs, summing to 96 s.", "BoltzTraP2, band interpolation and Boltzmann transport (10 atoms, 12 bands, 553 irreducible k-points): 7 s on 4 vCPUs (AMD EPYC).", "Together these used 29 vCPU-minutes."]}}